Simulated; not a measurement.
{"formula": "PtAgAu", "space_group": "C2/m", "property": "band gap", "method": {"name": "HSE06, without phonons or spin–orbit coupling", "program": "dft", "known_error": "In our tests HSE06 closed several narrow gaps, of up to 0.3 eV, and an optical one of 0.75 eV. A zero can also be false where the real crystal has a lower symmetry."}, "values": {"band_gap_eV": 0.0, "band_gap_with_spin_orbit_eV": null}, "structure": {"cell": {"a": 8.814, "b": 4.07, "c": 5.785, "beta": 106.51}, "sites": [["Pt", "4i", 0.1647, 0, 0.0764], ["Ag", "4i", 0.1686, 0, 0.5827], ["Au", "4i", 0.4973, 0, 0.2466]], "relaxed_in": "r²SCAN", "starting_structure": "a calculated one from the Alexandria database"}, "ground_state": {"method": "r²SCAN", "program": "dft", "energy_above_hull_meV_per_atom": 42, "band_gap_eV": 0.0, "band_gap_with_spin_orbit_eV": 0.0, "magnetic_order": "none"}, "notes_on_the_results": {"notes": ["HSE06 with spin–orbit coupling wasn't run, since so plain a metal would have no gap with it either."]}, "run_times": {"this_property": ["HSE06 single point with band energies (6 atoms, 162 k-points, bands at 14 k-points): 32 s on 16 vCPUs (Intel Xeon)."]}}